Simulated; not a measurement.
{"molecule": "ZrF(NMe2)2", "what": "The cross section and rate for the ionisation of bis(dimethylamido)fluorozirconium by electrons, with its polarisability, in the gas", "formula": "C4H12FN2Zr", "ligands": {"NMe2": "dimethylamido"}, "about": "Each species is calculated as one molecule in vacuum, in its lowest form found. Molecules are chosen to fill series, and some have never been made.", "series": ["The ions of MF(NMe2)2, in the gas", "The ions of Zr(NMe2)2X, in the gas", "The ions of ZrFX2, in the gas", "The ions of ZrFₙ(NMe2)2, in the gas", "The ions of ZrF₃₋ₙ(NMe2)ₙ, in the gas", "The ions of ZrF(NMe2)ₙ, in the gas"], "method": {"structure": "The lowest form found of the neutral, a doublet, from starts that the learned potential OrbMol-v2 proposed. It was relaxed in ωB97X-D3(BJ), in PySCF.", "cross_section": "The binary-encounter-Bethe (BEB) model of Kim and Rudd (Phys. Rev. A 50, 3954), a formula with no fitted constant, on the binding and kinetic energies of Hartree–Fock orbitals from PySCF 2.15.1. Those are in def2-TZVP. The level with the largest share (100%) of the orbital that ωB97X-D3(BJ)'s ion lacks is moved to ωB97M-V's vertical ionisation energy, as is any that lies above that, and the others keep Hartree–Fock's energies, which are often too deep. The rates depend strongly on those levels, so they're rougher than the peak. It's the total over all the ions that a collision gives, but leaves out excitation followed by autoionisation. Orbitals of like energies are listed together. Atoms beyond Ne have that basis uncontracted, and SBKJC core potentials, after Huo and Kim (Chem. Phys. Lett. 319, 576). Ionisation from those cores is left out.", "on_G₀W₀'s_levels": "The same sum, on ωB97X-D3(BJ)'s orbitals in that basis, with their binding energies from PySCF's G₀W₀ (density-fitted, by analytic continuation), and with no level moved. Each estimates a band of the photoelectron spectrum, without spin–orbit coupling, though beyond about 20 eV a real band often breaks up into satellites. Levels that DFT puts deeper than 40 eV only keep DFT's energies, and are marked so. A level's make-up is Löwdin's, in the free atoms' orbitals. Each spin has levels of its own, which only roughly stand for the ion's multiplets.", "dipole_and_polarisability": "ωB97M-V without its VV10 term, in PySCF, with all electrons in x2c-TZVPPall and diffuse functions. The polarisability is the electronic part alone, from the dipole in small static fields."}, "checks_against_measurements": ["On 1 measured peak cross section of a transition metal's compound, BEB on Hartree–Fock's levels is off by 0.30 Å² (2.0%), but that is too few to judge. BEB on G₀W₀'s levels is off by 9.7%.", "The rates, and the cross sections away from the peak, aren't checked.", "On 23 measured first photoelectron bands of transition metals' compounds (mostly closed shells), G₀W₀ is off by a mean of 0.25 eV (2.6%) and at most 0.7 eV, which passes the limit of 5% that was set beforehand. Their deeper levels aren't checked.", "On 16 measured polarisabilities (of hydrides, halides, three metallocenes and OsO4), ωB97M-V is off by a mean of 0.31 Å³ (3.6%), which passes the limit of 6% that was set beforehand, as do its trends. It had no case like this one, so this counts as unchecked."], "vertical_ionisation_energy_eV": {"ωB97M-V": 5.93, "PBE0-D3(BJ)": 5.92, "r²SCAN-D4": 5.9, "B2GP-PLYP-D3(BJ)": 5.85}, "Hartree–Fock_orbitals_[binding_eV,kinetic_eV,electrons]": [[7.1, 26.7, 1, "moved to the ionisation energy"], [9.2, 38.1, 1], [9.5, 38.9, 2], [9.8, 39.3, 1], [12.4, 43.8, 4], [13.8, 34.7, 2], [14.2, 33.6, 2], [14.8, 27.4, 4], [16.0, 78.9, 2], [16.1, 61.3, 2], [16.3, 52.1, 4], [16.7, 58.9, 2], [16.8, 26.0, 4], [16.8, 29.8, 2], [17.4, 30.5, 2], [22.4, 40.1, 4], [25.9, 36.7, 4], [31.9, 47.2, 4], [38.7, 80.8, 2], [39.6, 42.0, 1], [41.2, 40.1, 3], [42.9, 66.6, 2], [68.1, 27.6, 2], [306.2, 436.0, 8], [422.6, 601.9, 4], [713.6, 1013.4, 2]], "BEB_cross_section_Å²": {"8 eV": 0.54, "10 eV": 1.12, "12 eV": 2.01, "15 eV": 3.6, "20 eV": 7.55, "30 eV": 13.8, "50 eV": 19.2, "70 eV": 20.5, "100 eV": 20.2, "200 eV": 16.4, "500 eV": 9.78, "1000 eV": 5.97}, "its_peak": {"eV": 78, "Å²": 20.6}, "BEB_rate_coefficient_for_Maxwellian_electrons_m³_per_s": {"kT = 2 eV": {"value": 1.5e-15, "with_the_methods'_highest_and_lowest_ionisation_energies": [1.5e-15, 1.6e-15]}, "kT = 3 eV": {"value": 7e-15, "with_the_methods'_highest_and_lowest_ionisation_energies": [7e-15, 7.1e-15]}, "kT = 5 eV": {"value": 3.2e-14, "with_the_methods'_highest_and_lowest_ionisation_energies": [3.2e-14, 3.3e-14]}, "kT = 10 eV": {"value": 1.5e-13, "with_the_methods'_highest_and_lowest_ionisation_energies": [1.5e-13, 1.5e-13]}}, "on_G₀W₀'s_levels": {"G₀W₀_levels_[binding_eV,kinetic_eV,electrons,make-up]": [[6.0, 25.9, 1, "65% Zr 4d, 32% Zr 5s"], [8.5, 40.5, 2, "70% N 2p"], [8.8, 39.3, 2, "60% N 2p"], [11.1, 49.9, 2, "43% N 2p"], [11.3, 44.0, 2, "46% N 2p, 20% C 2p"], [13.0, 37.3, 2, "51% C 2p, 32% H 1s"], [13.4, 35.1, 2, "50% C 2p, 32% H 1s"], [13.8, 74.4, 4, "82% F 2p"], [14.0, 28.1, 2, "59% C 2p, 38% H 1s"], [14.0, 31.4, 2, "55% C 2p, 35% H 1s"], [14.1, 80.2, 2, "84% F 2p"], [15.2, 35.8, 4, "46% C 2p, 28% N 2p"], [15.5, 26.4, 4, "52% C 2p, 26% H 1s"], [15.6, 29.6, 2, "51% C 2p, 25% H 1s"], [16.1, 28.3, 2, "47% C 2p, 23% H 1s"], [20.0, 41.1, 4, "32% H 1s, 22% C 2p"], [23.0, 37.9, 4, "48% C 2s, 32% H 1s"], [27.2, 47.8, 4, "40% N 2s, 28% C 2s"], [33.4, 100.5, 2, "76% F 2s"], [35.3, 41.5, 1, "99% Zr 4p"], [36.2, 40.1, 3, "95% Zr 4p"], [37.3, 48.0, 2, "79% Zr 4p"], [60.0, 27.7, 2, "97% Zr 4s", "DFT's"], [280.3, 435.5, 8, "99% C 1s", "DFT's"], [391.6, 601.4, 4, "100% N 1s", "DFT's"], [672.2, 1012.9, 2, "100% F 1s", "DFT's"]], "BEB_cross_section_Å²": {"8 eV": 0.502, "10 eV": 1.39, "12 eV": 2.52, "15 eV": 4.66, "20 eV": 9.61, "30 eV": 16.6, "50 eV": 22.4, "70 eV": 23.7, "100 eV": 23.2, "200 eV": 18.5, "500 eV": 11.0, "1000 eV": 6.67}, "its_peak": {"eV": 74, "Å²": 23.8}, "BEB_rate_coefficient_for_Maxwellian_electrons_m³_per_s": {"kT = 2 eV": 1.7e-15, "kT = 3 eV": 8.5e-15, "kT = 5 eV": 4e-14, "kT = 10 eV": 1.8e-13}, "agreement": "Its first level, at 6.03 eV, is 2% above ωB97M-V's vertical ionisation energy. Its peak is 15% above that on Hartree–Fock's levels, and its rate at kT = 3 eV is 22% above theirs."}, "in_ωB97M-V": {"dipole_moment_D": 2.38, "mean_polarisability_Å³": 18.8}, "atoms_in_ωB97X-D3(BJ)_Å": "Zr 0.000 0.000 0.000; F -1.496 -0.784 0.955; C 1.857 2.553 0.116; N 0.761 1.766 0.638; C 0.133 2.369 1.803; H 1.523 3.560 -0.200; H 2.660 2.687 0.867; H 2.306 2.063 -0.763; H -0.695 1.738 2.170; H 0.849 2.491 2.638; H -0.290 3.365 1.571; C 0.126 -2.223 -1.979; N 0.757 -0.966 -1.612; C 1.854 -0.608 -2.486; H -0.702 -2.461 -1.288; H -0.298 -2.187 -3.001; H 0.840 -3.068 -1.939; H 1.519 -0.490 -3.535; H 2.305 0.348 -2.174; H 2.654 -1.373 -2.473", "run_times": ["ωB97X-D3(BJ) relaxations of a neutral species, with its vibrations, and its single points in four functionals and with spin–orbit coupling, and its ions at that structure, its Hartree–Fock orbitals and its dipole in small fields, in PySCF (20 atoms): 1,923 s on 8 vCPUs (AMD EPYC).", "ωB97X-D3(BJ) single points of a neutral and its cation, with the neutral's Hartree–Fock orbitals and G0W0 levels, in PySCF (20 atoms): 242 s on 8 vCPUs (AMD EPYC)."]}